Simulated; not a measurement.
{"step": "CH2OH* → HCHO* + H*", "face": "RhAl(110)", "about": "Part of a network of reactions for the thermal atomic layer deposition of RhAl on itself. The slab was cut from the crystal at rev-vdW-DF2's lattice (a = 2.990 Å), and is 6.4 Å thick, with its lowest 50% of atoms held and Al and Rh outermost. In rev-vdW-DF2 it had the lowest surface energy of 8 endings of 5 low-index faces that aren't polar, each in its smallest cell, at chemical potentials midway between those of the film's equilibria with its two neighbouring solids. In rev-vdW-DF2's tests of this slab with Cl, CO and an adatom, a finer k-mesh than the energies' moved an energy of adsorption by up to 0.04 eV (2.3%), a wider cell (where the site was the same) by 0.009 eV (0.5%), and more held layers by 0.06 eV (3.7%), where the percentages are of those energies' mean size.", "method": "Plane-wave PAW DFT in our DFT code. rev-vdW-DF2 made the structures and vibrations, from starts that learned potentials proposed, and r²SCAN+rVV10, optB88-vdW and RPBE are single points on those structures. optB88-vdW is close kin to rev-vdW-DF2, so their agreement shows little, and RPBE has no dispersion, so it binds large fragments too weakly. A star marks what is adsorbed. Each fragment is alone in its cell on a clean face, where a film that grows is crowded and rough. Energies are electronic, with no zero-point energy unless they say so. The slab is Al32Rh32, with its lowest 32 atoms held, in a cell of 1.01 nm² by 22.5 Å, with a dipole correction. Its k-mesh is 2×2 shifted for structures and 3×3 for energies, which are extrapolated from a Gaussian smearing of 0.2 eV. Each energy had a search for lower electronic states. rev-vdW-DF2's also tested for a magnet, and the other methods have spin only where it found one. Wavenumbers are with the slab held still, so by the reduced mass the stretch of a bond to one of its atoms is too low, by up to about half where that atom is much the lighter. Reactants and products are each at their lowest found, and apart, from runs that aren't among those timed here. Atoms count as bonded within 1.22 times the sum of their covalent radii plus 0.1 Å, and hollows of different stacking aren't told apart.", "search": "The learned potential PET-MAD began 18 scans and 40 guesses with the bonds half made, and refined the lowest, which it also tried at 24 other places. Another learned potential climbed from 32 copies of the lowest tops. DFT tried 2 of the lowest paths, and a lower one may exist. Moves between sites and conformers are taken to be faster than the step. One calculator jumped between all these structures, which is the likely cause of any warning on its trajectory's energy.", "known_errors": ["Against 15 barriers of small molecules on Ru, Rh, Ir and NiAl, derived from measurements (three are those of functionals that match molecular beams, one of them RPBE), the mean absolute error was 0.41 eV (46% of the mean size) in rev-vdW-DF2, 0.50 (55%) in r²SCAN+rVV10, 0.35 (39%) in optB88-vdW and 0.16 (18%) in RPBE. On average rev-vdW-DF2 put the 7 from the gas 0.56 eV (77%) too low, the 5 splittings on the surface 0.29 eV (31%) too low and the 3 recombinations 0.28 eV (22%) too high. In rev-vdW-DF2, 29 differences between them of over 0.2 eV (0.87 on average) were 58% off, and 86% had the right sign. So rev-vdW-DF2 missed our pass mark (0.2 eV and 25%, with differences under 50% off and 85% right in sign). RPBE met it. Trends between faces are barely tested. No measured case had a halogen, a precursor or a large ligand, or was on Mo or a silicide.", "A random 162 steps were searched again on PET-MAD alone, about three times as hard and from another seed. In rev-vdW-DF2 its top was over 0.1 eV lower (about 14% of a typical barrier) in 24, and that much higher in 11. Only 10 of the lower ones were converged saddles that lead to the products, and those were at most 0.5 eV lower.", "As a test of the program alone, VASP made r²SCAN+rVV10 single points on the same structures for 1099 steps of smaller fragments without spin. Its barriers differed from our DFT code's by a mean 0.004 eV (0.6% of their mean size), and by at most 0.03."], "outcome": "The top is a saddle that was converged on DFT's forces, with a negative curvature along its mode. DFT relaxations from its two sides gave the structures before and after it. Those could stop at 0.05 eV/Å, so either may be a shelf and no true minimum.", "top_above_the_reactants_eV": {"rev-vdW-DF2": 0.48, "r²SCAN+rVV10": 0.53, "optB88-vdW": 0.52, "RPBE": 0.55, "range": "0.07 eV, 13% of their mean size (0.05 eV without RPBE)"}, "reaction_energy_eV": {"rev-vdW-DF2": -0.38, "r²SCAN+rVV10": -0.43, "optB88-vdW": -0.36, "RPBE": -0.21, "range": "0.22 eV, 64% of their mean size (0.07 eV without RPBE)", "signs": "agree"}, "rates": {"about": "By transition-state theory, at kT/h over the highest in free energy of the top and the two sides, with no tunnelling, diffusion or count of equivalent paths. Where two fragments meet, a constant is per site, and is to be multiplied by both coverages. The adsorbate's atoms vibrate harmonically on a rigid slab, with imaginary modes and those under 50 cm⁻¹ raised to that, which understates the entropy of what is loosely bound.", "°C": [200, 300, 400], "forward": {"rev-vdW-DF2_zero_point_change_to_the_top_eV": -0.19, "rev-vdW-DF2_prefactor_over_the_top_at_300_°C_per_s": "3.2e+12", "log10_rate_constant_per_s": {"rev-vdW-DF2": [9.4, 9.9, 10.4], "r²SCAN+rVV10": [8.8, 9.5, 10.0], "optB88-vdW": [8.9, 9.6, 10.1], "RPBE": [8.6, 9.3, 9.8], "range": [0.8, 0.6, 0.6], "range_without_RPBE": [0.6, 0.4, 0.4]}}, "backward": {"rev-vdW-DF2_zero_point_change_to_the_top_eV": -0.04, "rev-vdW-DF2_prefactor_over_the_top_at_300_°C_per_s": "1.0e+13", "log10_rate_constant_per_s": {"rev-vdW-DF2": [4.2, 5.8, 6.9], "r²SCAN+rVV10": [3.1, 4.9, 6.2], "optB88-vdW": [4.0, 5.6, 6.7], "RPBE": [5.2, 6.6, 7.6], "range": [2.1, 1.7, 1.4], "range_without_RPBE": [1.1, 0.9, 0.7]}}}, "in_rev-vdW-DF2": {"apart": {"CH2OH*": "C to 1 Rh; O to 1 Al", "HCHO*": "C to 1 Rh; O to 1 Al and 1 Rh", "H*": "H to 1 Al and 2 Rh"}, "along_the_path": {"before": {"eV_against_the_top_on_the_structures_mesh": -0.49, "parting_O4–H5_Å": 0.98, "bonded": "C to 1 Rh; O to 1 Al"}, "top": {"eV_against_the_top_on_the_structures_mesh": 0.0, "parting_O4–H5_Å": 1.36, "bonded": "C to 1 Rh; O to 1 Al; H to 1 Rh"}, "after": {"eV_against_the_top_on_the_structures_mesh": -0.82, "parting_O4–H5_Å": 3.07, "bonded": "C to 1 Rh; O to 1 Al and 1 Rh; H to 1 Rh"}}, "at_the_top": {"bonds_to_the_slab_Å": {"C1–Rh(s)": [2.18], "O4–Al(s)": [1.89], "H5–Rh(s)": [1.84]}, "own_bonds_Å": {"C1–H2": 1.1, "C1–H3": 1.1, "C1–O4": 1.43}, "bader_charge_e": -0.69, "bader_charges_e": {"C1": 0.23, "H2": 0.05, "H3": 0.02, "O4": -1.15, "H5": 0.15}, "work_function_eV": {"clean": 5.05, "with_it": 4.98}, "d_band_centre_of_the_bonded_atoms_when_clean_eV": -1.61, "largest_move_of_a_slab_atom_Å": 0.15, "wavenumbers_cm-1": "1074i 133 197 262 372 474 587 883 912 1010 1100 1164 1397 2935 2996", "structure_Å": "C1 0.00 0.00 1.86; H2 -0.99 -0.01 2.35; H3 0.67 0.67 2.42; O4 0.52 -1.33 1.88; H5 1.73 -1.32 1.26; Rh(s) -0.70 0.64 -0.10; Al(s) 0.10 -1.90 0.13; Rh(s) 2.76 -1.80 -0.18"}}, "run_times": ["a search for a fragment's poses with the learned potential PET-MAD (69 atoms): 197 s on 16 vCPUs (Intel Xeon).", "a search for a step's saddles with the learned potential PET-MAD (69 atoms): 382 s on 16 vCPUs (AMD EPYC).", "rev-vdW-DF2 search for a saddle and its ends in our DFT code, with the learned potential PET-MAD choosing the steps (69 atoms): 331 s on 16 vCPUs (AMD EPYC).", "rev-vdW-DF2 relaxation of a slab in our DFT code (64 atoms): 21 s on 16 vCPUs (AMD EPYC).", "rev-vdW-DF2 single point on a slab in our DFT code, with a search for lower electronic states, 3 runs (64 to 69 atoms): 12 to 405 s each on 16 vCPUs (AMD EPYC, Intel Xeon).", "r²SCAN+rVV10 single point on a slab in our DFT code, with a search for lower electronic states, 2 runs (64 to 69 atoms): 55 to 217 s each on 16 vCPUs (AMD EPYC, Intel Xeon).", "optB88-vdW single point on a slab in our DFT code, with a search for lower electronic states, 2 runs (64 to 69 atoms): 19 to 79 s each on 16 vCPUs (AMD EPYC).", "RPBE single point on a slab in our DFT code, with a search for lower electronic states, 2 runs (64 to 69 atoms): 16 to 31 s each on 16 vCPUs (AMD EPYC).", "searches for saddles and their ends with a learned potential, and not DFT (69 atoms): 12 s on one shared H100.", "rev-vdW-DF2 force constants of an adsorbate by finite differences in our DFT code (69 atoms): 406 s on 16 vCPUs (Intel Xeon)."]}